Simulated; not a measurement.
{"formula": "AgPdF4", "space_group": "C2/m", "property": "effective masses", "method": {"name": "r²SCAN without spin–orbit coupling or phonons, as the bare bands' conductivity masses, averaged over each edge's carriers at 300 K", "program": "The DFT code and BoltzTraP2 26.3.1", "known_error": "We have no test on magnets, whose masses depend strongly on the functional."}, "notes": ["A carrier's mass is the harmonic mean over directions.", "The distance to the next band is the least at one k-point, among the states within 0.1 eV of the edge.", "The masses are averaged over magnetic domains.", "The moments are held in their order, which a real crystal may have lost at 300 K. Another order, even of nearly the same energy, can halve or double a heavy mass.", "The remaining notes are on the crystal's structure and ground state.", "r²SCAN can choose the wrong magnetic order, or give one to a crystal that really has none."], "caution": "Some of these results are doubtful; see the notes after them.", "values": {"electron_mass_mₑ": 2.1, "electron_masses_by_direction_mₑ": {"along b": 1.6, "at 2° from the normal to the ab plane": 2.3, "at 2° from a": 2.9}, "electron_density_of_states_mass_mₑ": 2.4, "effective_density_of_conduction_states_at_300_K_per_cm3": 9.5e+19, "distance_to_the_next_conduction_band_of_its_spin_eV": 0.58, "hole_mass_mₑ": 2.6, "hole_masses_by_direction_mₑ": {"along b": 2.1, "at 11° from c": 2.7, "at 11° from the normal to the bc plane": 3.3}, "hole_density_of_states_mass_mₑ": 4.7, "effective_density_of_valence_states_at_300_K_per_cm3": 2.5e+20, "distance_to_the_next_valence_band_of_its_spin_eV": 0.0}, "structure": {"cell": {"a": 7.302, "b": 7.211, "c": 3.362, "beta": 91.05}, "sites": [["Ag", "2a", 0, 0, 0], ["Pd", "2d", 0, 0.5, 0.5], ["F", "4h", 0, 0.2284, 0.5], ["F", "4i", 0.324, 0, 0.0283]], "relaxed_in": "r²SCAN", "starting_structure": "a calculated one, made by putting other elements into a structure from the Materials Project or the Crystallography Open Database and relaxing it with the learned potential PET-OMat"}, "ground_state": {"method": "r²SCAN", "program": "dft", "energy_above_hull_meV_per_atom": 31, "magnetic_order": "antiferromagnetic"}, "notes_on_the_results": {"notes": ["HSE06 puts a band edge in another valley, so the masses may differ from these.", "The gap of these bands, 0.43 eV, is well under HSE06's, 1.53, so their edges may be other states than the real ones, or have other shapes.", "The magnetic cell is twice as large as the crystal's primitive cell. That folds the bands, so the next band can be the same one, brought from another wavevector.", "The remaining notes are on the crystal's structure and ground state.", "Another structure of this formula, one from Alexandria in space group P2_1/c, lies 19 meV per atom below the crystal.", "Without a U, the gap in r²SCAN of a compound with moments on an open d shell can be several times too narrow."]}, "run_times": {"this_property": ["r²SCAN single point with band energies, 5 runs (12 atoms, 216 k-points, spin-polarised): from 19 s (bands at 148 k-points) to 31 s (bands at 320 k-points) on 16 vCPUs (AMD EPYC), summing to 2.2 min.", "BoltzTraP2, band interpolation and Boltzmann transport (12 atoms, 12 bands, 678 irreducible k-points): 13 s on 4 vCPUs (AMD EPYC).", "Together these used 36 vCPU-minutes."]}}